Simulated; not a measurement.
{"formula": "Li5NpS6", "space_group": "C2/m", "property": "a calculation that gave no result", "of": {"calculation": "a Mössbauer calculation", "settings": {"element": "Np"}}, "method": {"name": "a Mössbauer calculation, for the crystal as relaxed in r²SCAN", "program": "dft"}, "notes": ["The remaining notes are on the crystal's structure and ground state.", "A partly filled 5f shell has several states in r²SCAN, and a calculation can end in one that is up to 0.1 eV per atom above the lowest, with another gap and another ranking of the magnetic orders.", "The ground state's moments on neptunium are the spins alone, without the orbital moments that spin–orbit coupling brings. The real moments on neptunium, and their order, may be quite different, or they may vanish."], "caution": "The crystal's structure or ground state is in some doubt; see the notes after the results.", "structure": {"cell": {"a": 6.43, "b": 11.073, "c": 6.365, "beta": 109.46}, "sites": [["Li", "2a", 0, 0, 0], ["Li", "4g", 0, 0.3354, 0], ["Li", "4h", 0, 0.1674, 0.5], ["Np", "2d", 0, 0.5, 0.5], ["S", "4i", 0.2563, 0, 0.7387], ["S", "8j", 0.2416, 0.3391, 0.7493]], "relaxed_in": "r²SCAN", "starting_structure": "a calculated one from the Alexandria database"}, "ground_state": {"method": "r²SCAN", "program": "dft", "energy_above_hull_meV_per_atom": 126, "magnetic_order": "antiferromagnetic"}, "notes_on_the_results": {"notes": ["The electrons settled in another state when they were calculated again.", "The remaining notes are on the crystal's structure and ground state.", "Only some starts reach its moments, and DFT often gives such a metal moments that the real one lacks, so this one's may not be real.", "In its magnetic order, a distortion strains the crystal by up to 0.2%, which is averaged out in the structure that is given.", "The ground state's Fermi level lies about 0.2 eV below a gap of about 1.2 eV, with 2 holes between them for every 24 atoms. r²SCAN puts the filled 5f levels of neptunium too high and the empty ones too low, which can close a gap."]}, "run_times": {"this_calculation": ["r²SCAN single point with electric field gradients, 3 runs (24 atoms, 480 k-points, spin-polarised, 800 eV cutoff): 23 to 28 min each on 32 vCPUs (Intel Xeon), summing to 76 min."]}}